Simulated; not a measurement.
{"formula": "CaFe4O6", "space_group": "Cmcm", "property": "surface energy and band edges", "of": {"face": "(0 0 1)", "terminations": ["O, with Fe at 0.36 Å beneath it as cut", "CaO, with O at 1.40 Å beneath it as cut"]}, "method": {"name": "r²SCAN+U (U = 2.5 eV on Fe) on a slab, with HSE06 for the band edges that are marked so", "program": "dft", "known_error": "Magnets with a gap are untested, and on ten faces of other crystals ionisation energies were on average 0.8 eV too low in r²SCAN and 0.4 eV off in HSE06, and up to 1.7 and 1.1 too low. No slab in those tests had a U."}, "notes": ["Those differ slightly, which adds to the error of any difference between the runs, and can by itself fail a check.", "The slab was started in the crystal's magnetic order, and no other was tried at the face.", "The moments are sizes, for each element's outermost atoms, however deep those lie. Each is within a sphere whose radius is about 0.4 of its atom's shortest bond, so a change in that bond at the face changes the value by that alone.", "The cut breaks 19.4 Ca–O (2.41 to 2.79 Å) and 6.5 Fe–O (1.93 Å) bonds per nm², for the two new faces together.", "The slab's two sides differ, so its energy and stress are their means, and any pair of numbers is in the order of the terminations.", "The slab is bare and stoichiometric. A learned potential (PET-OMat) chose its cut and starting positions, from which r²SCAN+U relaxed it, with its middle held. A reconstruction may have been missed.", "The remaining notes are on the crystal's structure and ground state.", "In our tests on oxides, the gap in r²SCAN with a U missed measured ones by 0.5 eV on average, and was about as often too wide as too narrow.", "r²SCAN+U can choose the wrong magnetic order, or give one to a crystal that really has none."], "caution": "Some of these results are doubtful; see the notes after them.", "values": {"mean_surface_energy_J_per_m2": 1.29, "ionisation_energy_eV": [5.29, 2.94], "electron_affinity_eV": [4.29, 1.94], "ionisation_energy_hse06_eV": [5.45, 3.07], "electron_affinity_hse06_eV": [3.98, 1.6], "mean_tensile_surface_stress_averaged_over_directions_N_per_m": -0.8, "outer_atoms_move_out_from_slab_middle_A": [{"O": 0.05}, {"Ca": -0.26, "O": -0.06}], "moment_within_spheres_of_topmost_atoms_μB": [{"Fe": 3.74}, {"Fe": 3.78}], "their_moment_within_spheres_in_the_crystal_μB": [{"Fe": 3.87}, {"Fe": 3.87}]}, "structure": {"cell": {"a": 3.057, "b": 10.132, "c": 15.07}, "sites": [["Ca", "4c", 0, 0.163, 0.25], ["Fe", "8f", 0, 0.0905, 0.633], ["Fe", "8f", 0, 0.3609, 0.5439], ["O", "4a", 0, 0, 0], ["O", "4c", 0, 0.8326, 0.25], ["O", "8f", 0, 0.2888, 0.085], ["O", "8f", 0, 0.4591, 0.657]], "relaxed_in": "r²SCAN+U (U = 2.5 eV on Fe)", "starting_structure": "a measured one from the Crystallography Open Database", "slab": {"atoms": 88, "thickness_A": 30.1, "surface_cell": {"a": 5.29, "b": 6.11, "gamma": 73.2}}}, "ground_state": {"method": "r²SCAN+U", "program": "dft", "energy_above_hull_meV_per_atom": 22, "magnetic_order": "antiferromagnetic"}, "notes_on_the_results": {"notes": ["In HSE06 the crystal and the slab may have their open shells in different states, so its band edges are less sure.", "In the slab's middle, the orbitals that have a U started from the crystal's own filling. Near its faces they went on from a thinner slab's, which had started from that too. The free atoms were slightly shaken. Some or all of the outer Fe ions ended in another filling than the crystal's. The outer ions' other fillings weren't searched, and one may lie lower.", "Another cut of this face gives 1.17 J/m².", "The remaining notes are on the crystal's structure and ground state.", "The lowest calculated mixture of competing phases rests on the fitted energy of Fe, with which that metal's compounds are usually off by 0.1 eV for each of its atoms, and seldom by over 0.3. Alloys and other metal-rich compounds of Fe are left out in r²SCAN+U, and one of them might lower the mixture.", "In its magnetic order, a distortion shifts atoms by up to 0.02 Å, which is averaged out in the structure that is given."]}, "run_times": {"this_property": ["The learned potential PET-OMat, first guess at the structure, which DFT may not use (44 atoms): 12 s on 4 vCPUs (AMD EPYC).", "The learned potential PET-OMat, screening and relaxations of candidate slabs, 5 runs: from 12 s (at most 96 atoms) to 8.6 min (at most 200 atoms, 7 faces) on 16 vCPUs (AMD EPYC), summing to 21 min.", "r²SCAN+U relaxation in a fixed cell, 9 runs (spin-polarised): from 1.7 min (44 atoms, 32 k-points, 6 steps) to 19 min (176 atoms, 6 k-points, cell with vacuum, 9 steps) on 16 vCPUs (AMD EPYC), summing to 66 min.", "r²SCAN+U relaxation in a fixed cell, 2 runs (spin-polarised, cell with vacuum): 25 min (176 atoms, 4 k-points, 9 steps) and 29 min (220 atoms, 6 k-points, 6 steps) on 32 vCPUs (AMD EPYC).", "r²SCAN+U single point, 16 runs (spin-polarised): from 19 s (44 atoms, 32 k-points) to 9.1 min (176 atoms, 9 k-points, cell with vacuum) on 16 vCPUs, summing to 36 min.", "r²SCAN+U single point (220 atoms, 10 k-points, spin-polarised, cell with vacuum): 12 min on 32 vCPUs (AMD EPYC).", "r²SCAN+U single point with band energies (220 atoms, 10 k-points, bands at 17 k-points, spin-polarised, cell with vacuum): 29 min on 32 vCPUs (AMD EPYC).", "r²SCAN+U single point with band energies, 3 runs (spin-polarised): from 10 s (44 atoms, 16 k-points, bands at 1 k-point) to 19 min (176 atoms, 9 k-points, bands at 17 k-points, cell with vacuum) on 16 vCPUs (AMD EPYC), summing to 28 min.", "HSE06 single point with band energies (44 atoms, 16 k-points, bands at 1 k-point, spin-polarised): 94 s on 32 vCPUs (AMD EPYC).", "PBEsol+U single point, 2 runs (44 atoms, 9 k-points, spin-polarised): 20 to 38 s each on 4 vCPUs (Intel Xeon).", "PBEsol+U search for the lowest filling of the orbitals (44 atoms, 9 k-points, spin-polarised, light settings): 65 s on 16 vCPUs (AMD EPYC).", "HSE06 single point with band energies (44 atoms, 16 k-points, bands at 1 k-point, spin-polarised): 14 min on 32 vCPUs (AMD EPYC).", "HSE06 single point, with its SCF unconverged (44 atoms, 12 k-points, spin-polarised, cell with vacuum): 8.2 min on 16 vCPUs (AMD EPYC).", "HSE06 single point, with its SCF unconverged (88 atoms, 4 k-points, spin-polarised, cell with vacuum): 25 min on 32 vCPUs (AMD EPYC).", "HSE06 single point (44 atoms, 12 k-points, spin-polarised, cell with vacuum): 4.8 h on 16 vCPUs (AMD EPYC).", "HSE06 single point (88 atoms, 4 k-points, spin-polarised, cell with vacuum): 3.1 h on 32 vCPUs (AMD EPYC).", "r²SCAN+U relaxation in a fixed cell, with its SCF unconverged (88 atoms, 6 k-points, spin-polarised, cell with vacuum): 28 min on 16 vCPUs (AMD EPYC).", "r²SCAN+U relaxation in a fixed cell (88 atoms, 6 k-points, spin-polarised, cell with vacuum, 10 steps): 2.7 h on 32 vCPUs (AMD EPYC).", "Together these used 386 vCPU-hours.", "These runs were for 4 cuts of its faces together."]}}